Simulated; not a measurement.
{"formula": "HfPtSi", "space_group": "Pnma", "property": "vacancy", "of": {"defect": "Pt vacancy", "charge": 0}, "method": {"name": "r²SCAN supercell, relaxed in a fixed cell", "program": "dft", "known_error": "In 25 pure metals the vacancy's energy was 0.3 eV from the measured one on average and up to 1.1 eV off; no alloy or metallic compound was checked, and of magnetic compounds only two oxides, whose O vacancies were 0.3 and 0.9 eV too high."}, "notes": ["It is in a supercell of 48 atoms that repeats every 10.0 Å.", "In the compound the chemical potential of Pt is at most its element's, and wherever it is lower, the vacancy costs less by as much.", "The values leave out spin–orbit coupling."], "values": {"formation_energy_with_its_atom_put_in_its_element_eV": 3.02, "the_same_with_no_atom_moved_eV": 3.28, "element_as": "fcc Pt (space group Fm-3m)", "change_of_net_moment_muB": 0.0}, "structure": {"cell": {"a": 6.565, "b": 3.887, "c": 7.524}, "sites": [["Hf", "4c", 0.0251, 0.25, 0.177], ["Pt", "4c", 0.145, 0.25, 0.5656], ["Si", "4c", 0.2611, 0.25, 0.8776]], "relaxed_in": "r²SCAN", "starting_structure": "a measured one from the Crystallography Open Database"}, "ground_state": {"method": "r²SCAN", "program": "dft", "energy_above_hull_meV_per_atom": 0, "magnetic_order": "none"}, "notes_on_the_results": {"notes": ["Relaxing moves the nearest atoms: 4 Si by 0.10 Å inwards on average; 2 Pt by 0.01 Å inwards.", "A learned potential (PET-OMat) gave DFT its first guess, and found no other low minimum by pushing the atoms around this vacancy."]}, "run_times": {"this_property": ["The learned potential PET-OMat, relaxations of a supercell with a vacancy (47 atoms, 1 defect position): 24 s on 16 vCPUs (AMD EPYC).", "r²SCAN relaxation in a fixed cell, 2 runs (3×3×3 k-mesh): 3.8 min (47 atoms, 5 steps) and 5.5 min (48 atoms, 4 steps) on 4 vCPUs (Intel Xeon).", "r²SCAN single point, 2 runs (47 atoms, 3×3×3 k-mesh, spin-polarised): 5 s each on one H100 GPU.", "r²SCAN single point, 3 runs: from 15 s (12 atoms, 108 k-points) to 3.4 min (47 atoms, 3×3×3 k-mesh) on 4 vCPUs, summing to 4.3 min.", "r²SCAN single point (47 atoms, 6×6×6 k-mesh): 3.3 min on 16 vCPUs (AMD EPYC).", "Together these used 1.9 vCPU-hours and 10 s of an H100.", "Its runs, timed or not, include those on the perfect crystal, but not any shared ones behind its element's energy."]}}